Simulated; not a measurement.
{"formula": "Pd4SnSi3", "space_group": "Pm", "property": "electric field gradients and quadrupole couplings", "method": {"name": "r²SCAN", "program": "our DFT code", "known_error": "In our tests on 74 crystals, 83 quadrupole couplings of various elements lay typically 10% from the measured ones, and within 25% four times in five, though small ones can be far off."}, "notes": ["The gradients are for atoms at rest. Vzz is the tensor's principal value of largest size. A coupling is the size of eQVzz/h, for the isotope's tabulated quadrupole moment Q (Stone, IAEA, INDC(NDS)-0833, 2021). A site's number counts its element's sites in the structure's order.", "Spin–orbit coupling is left out, which can move the gradients at and beside Sn. In our tests it moved some heavy elements' by next to nothing, and Bi's in Bi₂Se₃ by over half.", "The remaining notes are on the crystal's structure and ground state.", "r²SCAN puts grey tin, the reference for Sn, about 0.1 eV per atom too far below white tin, the metal (against the real difference in Mehl et al., arXiv:2010.07168). So a metal's formation energy can be about 0.1 eV too high for each Sn atom, as our fit to measured intermetallics also finds, with a wide scatter. That changes its energy above the hull only where elemental Sn is a competing phase."], "caution": "Some of these results are doubtful; see the notes after them.", "structure": {"cell": {"a": 5.751, "b": 3.552, "c": 6.268, "beta": 90.15}, "sites": [["Pd", "1a", 0, 0, 0], ["Pd", "1a", 0.4848, 0, 0.9009], ["Pd", "1b", 0.0099, 0.5, 0.4087], ["Pd", "1b", 0.4728, 0.5, 0.5473], ["Sn", "1a", 0.6705, 0, 0.2944], ["Si", "1a", 0.1703, 0, 0.6372], ["Si", "1b", 0.2986, 0.5, 0.1243], ["Si", "1b", 0.8065, 0.5, 0.7831]], "relaxed_in": "r²SCAN", "starting_structure": "a calculated one from the Open Quantum Materials Database"}, "values": {"sites": {"Pd1": {"Vzz_1e21_V_per_m2": -3.31, "asymmetry": 0.75, "Vzz_axis": "at 58° to its shortest bond (to Si)", "isotope": "105Pd", "quadrupole_coupling_size_MHz": 52.8, "highest_NQR_line_MHz": 14.6}, "Pd2": {"Vzz_1e21_V_per_m2": 2.48, "asymmetry": 0.78, "Vzz_axis": "along b", "isotope": "105Pd", "quadrupole_coupling_size_MHz": 39.6, "highest_NQR_line_MHz": 10.9}, "Pd3": {"Vzz_1e21_V_per_m2": 3.68, "asymmetry": 0.54, "Vzz_axis": "along b", "isotope": "105Pd", "quadrupole_coupling_size_MHz": 58.8, "highest_NQR_line_MHz": 16.8}, "Pd4": {"Vzz_1e21_V_per_m2": -2.13, "asymmetry": 0.83, "Vzz_axis": "at 26° to its shortest bond (to Si)", "isotope": "105Pd", "quadrupole_coupling_size_MHz": 33.9, "highest_NQR_line_MHz": 9.22}, "Sn": {"Vzz_1e21_V_per_m2": -9.1, "asymmetry": 0.12}, "Si1": {"Vzz_1e21_V_per_m2": -2.01, "asymmetry": 0.43}, "Si2": {"Vzz_1e21_V_per_m2": 2.88, "asymmetry": 0.96}, "Si3": {"Vzz_1e21_V_per_m2": -2.94, "asymmetry": 0.39}}}, "ground_state": {"method": "r²SCAN", "program": "our DFT code", "energy_above_hull_meV_per_atom": 48, "magnetic_order": "none"}, "notes_on_the_results": {"notes": ["By Löwdin's projections, Pd1's d orbitals hold 9.24 electrons, and dxy + dx²−y² − (dxz + dyz)/2 − dz² is −0.03, with z along the axis of Vzz; Pd2's d orbitals hold 9.24 electrons, and dxy + dx²−y² − (dxz + dyz)/2 − dz² is −0.01, with z along the axis of Vzz; Pd3's d orbitals hold 9.25 electrons, and dxy + dx²−y² − (dxz + dyz)/2 − dz² is −0.02, with z along the axis of Vzz. These counts move charge from anions to cations, so they compare only between sites with like neighbours, and to about 0.03 electron. A positive imbalance makes Vzz more positive, but uneven p orbitals, which aren't counted, often outweigh it.", "The gradient at Pd1, Pd2, Pd3 and Pd4 is what is left of large parts that cancel. In our repeats of gradients over 0.3 × 10²¹ V/m² that passed our other checks, our DFT code's and VASP's sizes differed by over a quarter at 3 of 36 sites of Pd and 12 of 55 of Pt.", "At Sn, Si1, Si2 and Si3, a coarser mesh of k-points may change the gradient by up to a quarter, or by 0.04 × 10²¹ V/m² where it is small.", "Where the asymmetry is near 1, Vzz's sign and axis say little."]}, "run_times": {"this_property": ["Our DFT code, r²SCAN single point with electric field gradients, 2 runs (8 atoms): 22 s (1,400 k-points) and 42 s (2,880 k-points) on 16 vCPUs (AMD EPYC).", "Our DFT code, r²SCAN single point (8 atoms, 672 k-points): 21 s on 16 vCPUs (AMD EPYC).", "Together these used 23 vCPU-minutes."]}}